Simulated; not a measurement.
{"formula": "NbPt2Zn", "space_group": "P4/mmm", "property": "surface energy and work function", "of": {"face": "(1 0 1)", "termination": "half a plane of Zn, with Pt at 0.70 Å beneath it as cut"}, "method": {"name": "r²SCAN on a slab", "program": "dft", "known_error": "In our r²SCAN tests, work functions were 0.2 eV too low on average and up to 0.7 (37 faces of 16 crystals), and five elements' mean surface energies within 21% of measurement; compounds' are untested."}, "notes": ["The surface stress is rough: in our test on one face of a metal, it went from 0.8 to 1.9 N/m with the mesh and the thickness.", "The cut leaves half of one plane on each side, and a face that ends in a whole plane can have very different values.", "The slab is bare and stoichiometric. A learned potential (PET-OMat) chose its cut and starting positions, from which r²SCAN relaxed it. A reconstruction may have been missed, and no other thickness was tried.", "The values leave out spin–orbit coupling."], "values": {"surface_energy_J_per_m2": 2.14, "work_function_eV": 4.74, "tensile_surface_stress_averaged_over_directions_N_per_m": 3.8, "outer_atoms_move_out_from_slab_middle_A": {"Zn": -0.15}}, "structure": {"cell": {"a": 2.842, "c": 7.508}, "sites": [["Nb", "1a", 0, 0, 0], ["Pt", "2h", 0.5, 0.5, 0.263], ["Zn", "1b", 0, 0, 0.5]], "relaxed_in": "r²SCAN", "starting_structure": "a calculated one from the Open Quantum Materials Database", "slab": {"atoms": 48, "thickness_A": 15.9, "surface_cell": {"a": 2.84, "b": 16.06, "gamma": 90.0}}}, "ground_state": {"method": "r²SCAN", "program": "dft", "energy_above_hull_meV_per_atom": 0, "magnetic_order": "none"}, "notes_on_the_results": {"notes": ["The cut breaks 17.5 Nb–Pt (2.82 Å), 17.5 Pt–Zn (2.68 Å), 8.8 Pt–Pt (2.84 Å), 4.4 Nb–Nb (2.84 Å) and 4.4 Zn–Zn (2.84 Å) bonds per nm², for the two new faces together.", "Another cut of this face gives 2.18 J/m², as the mean of its two sides."]}, "run_times": {"this_property": ["The learned potential PET-OMat, first guess at the structure, which DFT may not use (4 atoms): 11 s on 4 vCPUs (AMD EPYC).", "The learned potential PET-OMat, screening and relaxations of candidate slabs, 3 runs (at most 112 atoms): from 28 s (1 face) to 92 s (14 faces) on 16 vCPUs (AMD EPYC), summing to 2.6 min.", "r²SCAN relaxation in a fixed cell (8 atoms, 169 k-points, cell with vacuum, 4 steps): 29 s on 4 vCPUs (Intel Xeon).", "r²SCAN relaxation in a fixed cell, 5 runs (cell with vacuum): from 14 s (16 atoms, 91 k-points, 5 steps) to 2.1 min (48 atoms, 39 k-points, 8 steps) on 16 vCPUs, summing to 5.1 min.", "r²SCAN single point, 5 runs: from 23 s (4 atoms, 3,249 k-points) to 93 s (8 atoms, 1,900 k-points) on 4 vCPUs (Intel Xeon), summing to 4.0 min.", "r²SCAN single point, 6 runs: from 16 s (8 atoms, 1,710 k-points) to 2.2 min (48 atoms, 76 k-points, cell with vacuum) on 16 vCPUs, summing to 5.2 min.", "Together these used 3.7 vCPU-hours.", "These runs were for 6 cuts of its faces together."]}}